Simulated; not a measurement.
{"formula": "Sr3Ge2B6O16", "space_group": "P-1", "property": "point defect", "of": {"defect": "F on O's site", "site": ["O", "2i", 0.1869, 0.3216, 0.9883]}, "method": {"name": "HSE06 supercell at one k-point, with the atoms held where r²SCAN left them after a search in PBEsol, and corrected for its size", "program": "VASP 6.6.1, with our DFT code for the band gap and the permittivities, and pydefect 0.10.1 for the correction"}, "notes": ["Only the nearest neighbours are listed, so longer bonds may be left out.", "The remaining notes are on the crystal's structure and ground state.", "The gap in r²SCAN is typically 20 to 30% too narrow, by our tests."], "caution": "Some of these results are doubtful; see the notes after them.", "values": {"host_band_gap_eV": 6.61, "stable_charges": [1, -1], "transition_levels": [{"charges": "+1/-1", "above_valence_band_eV": 4.75, "below_conduction_band_eV": 1.86}]}, "structure": {"cell": {"a": 5.005, "b": 7.343, "c": 8.483, "alpha": 76.49, "beta": 77.2, "gamma": 89.74}, "sites": [["Sr", "1a", 0, 0, 0], ["Sr", "2i", 0.0967, 0.593, 0.7575], ["Ge", "2i", 0.2991, 0.1856, 0.553], ["B", "2i", 0.2707, 0.7422, 0.3042], ["B", "2i", 0.46, 0.3117, 0.9606], ["B", "2i", 0.4611, 0.0903, 0.2409], ["O", "2i", 0.0293, 0.3074, 0.6406], ["O", "2i", 0.1869, 0.3216, 0.9883], ["O", "2i", 0.266, 0.1827, 0.3535], ["O", "2i", 0.2935, 0.9639, 0.6885], ["O", "2i", 0.3312, 0.9347, 0.2043], ["O", "2i", 0.3748, 0.6112, 0.1974], ["O", "2i", 0.3871, 0.704, 0.454], ["O", "2i", 0.409, 0.7719, 0.9147]], "relaxed_in": "r²SCAN", "starting_structure": "a measured one from the Crystallography Open Database"}, "ground_state": {"method": "r²SCAN", "program": "our DFT code", "energy_above_hull_meV_per_atom": 0, "magnetic_order": "none"}, "notes_on_the_results": {"notes": ["Charges from +1 to −1 were calculated, in a supercell of 108 atoms whose images lie 10.2 Å apart. There, at one mean-value k-point, away from Γ, VASP relaxed twelve defect structures with PBEsol, and then, with r²SCAN, the best at each charge that the defect held. A relaxation stops, often at its first step in the second functional, once it is predicted to gain under 4 meV more in the first or 8 meV in the second, and that gain is counted. One that runs out of steps may have up to 50 meV left. The size correction (after Kumagai and Oba) uses a static permittivity of 7.4 to 9.2 by axis. Of three sites it is on the one that is lowest at a charge of +1, by 0.19 and 0.51 eV in PBEsol. Its other charges were started only there, and on another site its levels may differ. Of the eight sites that O has, only three were calculated.", "VASP then ran HSE06 on three of the defect's structures and on the perfect cell, with the atoms held. Those are the states that were stable in r²SCAN or might become so, and the hybrid hasn't tested any other charge. The valence-band top is the perfect cell's highest level, moved by r²SCAN's step from its k-point to the true top, and the gap of 6.6 eV is HSE06's by our DFT code.", "As the Fermi level rises through the gap, the defect's charge goes from +1 to −1. (+1/−1) lies 4.75 eV above the valence-band top and 1.86 eV below the conduction-band bottom. It takes more than one electron at once (negative U), and there the charge 0 lies 0.47 eV higher.", "Counting from the valence-band top, the study from r²SCAN's energies, in the same gap, has (+1/−1) at 4.68 eV.", "At a charge of +1, it has 1 B at 1.43 Å, where O had 1 B at 1.34 Å. At a charge of −1, it has 1 B at 2.03 Å and 3 Sr at 2.41 to 2.47 Å, where O had 1 B at 1.34 Å and 3 Sr at 2.52 to 2.56 Å, and lies 0.3 Å off the site, and 2 B atoms have moved 0.6 to 0.7 Å off their sites.", "HSE06 often makes so wide a gap too narrow, by a few tenths of an eV or, in the widest, by over 2 eV, so levels may lie further from one edge or both than is given, and one just inside the true gap may be missed."], "on_the_method": {"known_error": "Twenty donors' levels were 0.13 eV from measured ones on average, but the eight deeper than 0.1 eV were 0.3 off and the worst 1.2."}}, "run_times": {"this_property": ["Our DFT code, r²SCAN single point (27 atoms, 36 k-points): 20 s on 4 vCPUs (Intel Xeon).", "Our DFT code, HSE06 single point with band energies (27 atoms, 24 k-points, bands at 1 k-point): 2.9 min on 16 vCPUs (Intel Xeon).", "Our DFT code, r²SCAN single point with band energies (27 atoms, 72 k-points, bands at 4 k-points): 16 s on 16 vCPUs (Intel Xeon).", "Our DFT code, r²SCAN DFPT Γ-point phonons, permittivity and Born charges with their ground state (27 atoms, 36 k-points, further k-points of its own for the field's response): 73 s on 16 vCPUs (AMD EPYC).", "pydefect, finite-size charge corrections, 13 runs: 2 to 4 s each on 4 vCPUs, summing to 31 s.", "Its runs, timed or not, include those on the perfect crystal, and the semilocal search for the defect's structures."]}}